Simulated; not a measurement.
{"formula": "LiTl2ScCl6", "space_group": "Fm-3m", "property": "refractive index and optical absorption", "method": {"name": "r²SCAN+rVV10 by independent particles, moved to HSE06's gap, without excitons, local fields, phonons or spin–orbit coupling", "program": "dft", "known_error": "In our tests on 54 crystals with direct gaps over 1.2 eV, it missed the refractive index measured below the gap by 3% on average, while Abbe numbers were about a quarter too high, and absorption near the edge was often only half the measured."}, "notes": ["If p, d or f levels of Tl form a band edge, spin–orbit coupling mixes them, which can brighten a weak or forbidden transition, though not one that parity forbids.", "The onsets rest on HSE06's gap, which is too narrow in such halides, and leave out excitons, which lower a real edge and so take back part of that error. In our tests on five, that gap lay from 1.5 eV under the measured edge of absorption to 0.3 above it.", "In our tests on five halides of Tl or Pb, HSE06's gap with the coupling was 0.4 to 1.0 eV narrower than the measured one.", "The remaining notes are on the crystal's structure and ground state.", "The gap of a halide in r²SCAN+rVV10 is typically 25 to 35% too narrow, by our tests."], "caution": "Some of these results are doubtful; see the notes after them.", "values": {"refractive_index_at_long_wavelengths": 1.94, "electronic_permittivity": 3.76, "refractive_index_at_589_nm": 1.99, "abbe_number": 29, "onset_of_direct_absorption_at_1_per_μm_eV": 5.37, "onset_above_band_gap_eV": 0.28, "onset_of_direct_absorption_at_10_per_μm_eV": 5.63, "direct_absorption_at_589_nm_per_μm": 0, "efficiency_of_an_ideal_solar_cell_0.5_μm_thick_by_direct_absorption_percent": 0.0}, "structure": {"cell": {"a": 9.924}, "sites": [["Li", "4a", 0, 0, 0], ["Tl", "8c", 0.25, 0.25, 0.25], ["Sc", "4b", 0.5, 0.5, 0.5], ["Cl", "24e", 0.2514, 0, 0]], "relaxed_in": "r²SCAN+rVV10", "starting_structure": "a calculated one from the Materials Project"}, "ground_state": {"method": "r²SCAN+rVV10", "program": "dft", "energy_above_hull_meV_per_atom": 0, "magnetic_order": "none"}, "notes_on_the_results": {"notes": ["Every transition is moved up by 1.08 eV, which makes the least direct gap 5.27 eV, as in HSE06. The band gap in HSE06 is 5.09 eV, and without phonons nothing is absorbed between the two.", "The transition across r²SCAN+rVV10's least direct gap, at Γ, is forbidden or nearly so: its Kane energy 2|p|²/m is under 0.01 eV. The first transition at that point whose mean Kane energy is 1 eV or more lies 0.49 eV higher.", "Up to 12 eV, the mean ε₂, smoothed by 0.1 eV, has peaks of 5.4 at 5.9 eV, 7.7 at 7.5 eV and 3.2 at 11.2 eV.", "Spin–orbit coupling, which is left out, narrows the least direct gap by 0.26 eV, and may move the onsets by as much."]}, "run_times": {"this_property": ["HSE06 single point with band energies (10 atoms, 3×3×3 k-mesh, bands at 3 k-points): 9 s on 16 vCPUs (AMD EPYC).", "r²SCAN+rVV10 single point with independent-particle optics (10 atoms, 4×4×4 k-mesh, 92 bands, k·p interpolation between the k-points): 22 s on 4 vCPUs (AMD EPYC).", "r²SCAN+rVV10 single point with independent-particle optics (10 atoms, 4×4×4 k-mesh, 1 k-point for the optics, 28 empty bands): 14 s on 4 vCPUs (AMD EPYC).", "Together these used 4.8 vCPU-minutes."]}}